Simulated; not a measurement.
{"formula": "TaNi3Se4", "space_group": "P-43m", "property": "band gap", "method": {"name": "HSE06, without phonons or spin–orbit coupling", "program": "dft", "known_error": "In our tests on 44 magnetic insulators of 3d metals, HSE06 missed the measured gap, mostly an edge of absorption, by 0.7 eV on average, and was usually too wide."}, "notes": ["HSE06 can open a false gap in a magnetic chalcogenide, pnictide or intermetallic compound of V, Cr, Fe, Co or Ni that is really a metal, or make a real gap far too wide: in one of our tests three times the measured one.", "HSE06 with spin–orbit coupling isn't set up here for magnets.", "Spin–orbit coupling, which is left out, may change this gap.", "Coordinates of k are in the reciprocal axes of the conventional cell.", "The remaining notes are on the crystal's structure and ground state.", "Without a U, r²SCAN can turn an insulating sulfide or selenide with moments into a metal, as r²SCAN did GaV₄S₈ in our tests, though most such metals had no gap in HSE06 either.", "r²SCAN can give a metal moments that are too large, or that the real one lacks, and can choose the wrong order."], "caution": "Some of these results are doubtful; see the notes after them.", "structure": {"cell": {"a": 5.518}, "sites": [["Ni", "3c", 0, 0.5, 0.5], ["Ta", "1b", 0.5, 0.5, 0.5], ["Se", "4e", 0.2444, 0.2444, 0.2444]], "relaxed_in": "r²SCAN", "starting_structure": "a calculated one from the Alexandria database"}, "values": {"band_gap_eV": 1.73, "gap_type": "direct", "valence_top_at": "X", "conduction_bottom_at": "X", "least_direct_gap_eV": 1.73, "band_gap_with_spin_orbit_eV": null, "sizes_of_the_largest_moments_within_atomic_spheres_μB": {"Ni": 0.94}}, "ground_state": {"method": "r²SCAN", "program": "dft", "energy_above_hull_meV_per_atom": 61, "band_gap_eV": 0.0, "band_gap_with_spin_orbit_eV": 0.0, "magnetic_order": "ferromagnetic"}, "notes_on_the_results": {"notes": ["Both edges belong to the minority spin.", "The conduction bands are as low at a point near k = (0.5, 0.31, 0.03), to within 0.01 eV.", "HSE06's state is the lower of two that were found with the d or f orbitals filled differently, by 155 meV per atom.", "The structure was relaxed as a metal's, since r²SCAN leaves it no gap."]}, "run_times": {"this_property": ["HSE06 single point with band energies (8 atoms, 5×5×5 k-mesh, bands at 11 k-points, spin-polarised): 5.0 min on 16 vCPUs (AMD EPYC).", "PBEsol+U single point (8 atoms, 3×3×3 k-mesh, spin-polarised): 7 s on 4 vCPUs (AMD EPYC).", "PBEsol+U search for the lowest filling of the orbitals (8 atoms, 3×3×3 k-mesh, spin-polarised, light settings): 73 s on 4 vCPUs (AMD EPYC).", "PBEsol+U single point, 5 runs (8 atoms, 3×3×3 k-mesh, spin-polarised): 8 to 15 s each on 4 vCPUs (AMD EPYC), summing to 56 s.", "HSE06 single point with band energies, 2 runs (8 atoms, 5×5×5 k-mesh, spin-polarised): 75 s (bands at 11 k-points) and 79 s (bands at 13 k-points) on 16 vCPUs (AMD EPYC).", "Together these used 2.2 vCPU-hours."]}}